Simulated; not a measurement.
{"formula": "TlCrMo2O8", "space_group": "Pnma", "property": "refractive index and optical absorption", "method": {"name": "r²SCAN+U by independent particles, moved to HSE06's gap, without excitons, local fields, phonons or spin–orbit coupling", "program": "dft", "known_error": "We have no test on magnets, and in our tests on 54 other crystals with direct gaps over 1.2 eV, it missed the refractive index measured below the gap by 3% on average."}, "notes": ["In a magnet one shift for all transitions is crude, and those within an ion's own shell, which colour many such crystals, are missing. Its magnetic order, with its orbitals, has less symmetry than the given structure, and so adds to any difference between polarisations. Domains, or warmth, would average that part out. If p, d or f levels of Tl form a band edge, spin–orbit coupling mixes them, which can brighten a weak or forbidden transition, though not one that parity forbids, and can shrink the spread between polarisations.", "The onsets share the error of HSE06's gap. In our tests on 44 magnetic insulators of 3d metals, HSE06 missed the measured gap, mostly an edge of absorption, by 0.7 eV on average, and was usually too wide.", "The remaining notes are on the crystal's structure and ground state.", "In our tests on oxides, the gap in r²SCAN with a U missed measured ones by 0.5 eV on average, and was about as often too wide as too narrow.", "r²SCAN+U can choose the wrong magnetic order, or give one to a crystal that really has none."], "caution": "Some of these results are doubtful; see the notes after them.", "values": {"refractive_index_at_long_wavelengths": 2.07, "electronic_permittivity": 4.27, "refractive_index_at_589_nm": 2.13, "refractive_index_at_589_nm_by_polarisation": {"along a": 2.12, "along b": 2.12, "along c": 2.14}, "birefringence_at_long_wavelengths": 0.017, "birefringence_at_589_nm": 0.018, "abbe_number": 25, "onset_of_direct_absorption_at_1_per_μm_eV": 4.27, "onset_above_band_gap_eV": 0.02, "onset_of_direct_absorption_at_10_per_μm_eV": 4.79, "direct_absorption_at_589_nm_per_μm": 0, "efficiency_of_an_ideal_solar_cell_0.5_μm_thick_by_direct_absorption_percent": 0.0}, "structure": {"cell": {"a": 14.824, "b": 5.65, "c": 8.895}, "sites": [["Tl", "4c", 0.1163, 0.25, 0.0686], ["Cr", "4c", 0.3757, 0.25, 0.1776], ["Mo", "4c", 0.2199, 0.25, 0.4909], ["Mo", "4c", 0.4738, 0.25, 0.7967], ["O", "4c", 0.1293, 0.25, 0.3702], ["O", "4c", 0.3184, 0.25, 0.3771], ["O", "4c", 0.3818, 0.25, 0.6763], ["O", "4c", 0.4378, 0.25, 0.9854], ["O", "8d", 0.0407, 0.5032, 0.7483], ["O", "8d", 0.2115, 0.5123, 0.6034]], "relaxed_in": "r²SCAN+U (U = 1 eV on Cr and 2.7 eV on Mo)", "starting_structure": "a calculated one from the Materials Project"}, "ground_state": {"method": "r²SCAN+U", "program": "dft", "energy_above_hull_meV_per_atom": 0, "magnetic_order": "antiferromagnetic"}, "notes_on_the_results": {"notes": ["Every transition is moved up by 1.28 eV, which makes the least direct gap 4.26 eV, as in HSE06. That is also its band gap, to within 0.02 eV.", "The transition across r²SCAN+U's least direct gap is weak: its Kane energy 2|p|²/m is 0.03 eV, as a mean over polarisations (0.02 along a, 0.05 along b and 0.02 along c). Several states lie at each end, and the Kane energy is summed over those at one end. The first transition at that point whose mean Kane energy is 1 eV or more lies 1.15 eV higher.", "Some polarisation reaches 1 per μm at 4.26 eV, and at 4.36 eV all of them do, a spread of 0.10 eV. By axis, it is first reached at 4.27 eV along a, 4.26 eV along b and 4.35 eV along c.", "Up to 11 eV, the mean ε₂, smoothed by 0.1 eV, has peaks of 6.8 at 6.4 eV and 5.6 at 9.4 eV.", "The order of its spins splits polarisations that the given structure makes alike, so the spread of the onsets is unsure, and the birefringence may owe something to that order."]}, "run_times": {"this_property": ["HSE06 single point with band energies (96 atoms, 4 k-points, bands at 2 k-points, spin-polarised): 3.2 min on 32 vCPUs (AMD EPYC).", "r²SCAN+U single point with independent-particle optics (96 atoms, 32 k-points, 838 bands, k·p interpolation between the k-points, spin-polarised): 12 min on 16 vCPUs (AMD EPYC).", "r²SCAN+U single point with independent-particle optics (96 atoms, 32 k-points, 1 k-point for the optics, 274 empty bands, spin-polarised): 4.6 min on 32 vCPUs (AMD EPYC).", "Together these used 7.3 vCPU-hours."]}}